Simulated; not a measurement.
{"formula": "LiCaGe2", "space_group": "Pnma", "property": "orbital make-up of the electronic states", "method": {"name": "r²SCAN, with Löwdin's projections of the states", "program": "our DFT code", "known_error": "In our tests on 61 crystals, our DFT code and VASP agreed within 0.05 eV on a centre and 1 point on a share nine times in ten, but another choice of orbitals often changes a share by 10 to 60% of itself, and typically moves a centre by 0.1 eV, or by 0.3 for an early metal's d and 0.7 for a metal's p."}, "notes": ["Our DFT code projects the states on free atoms' orbitals, made orthogonal by Löwdin's method, and our own script averages over energy, so counts and shares are approximate.", "A shell's centre is the mean energy of the middle 80% of its filled states, over all its element's atoms, and its marks are the means around their 10% and 90% points. Its count includes its share of the bonds, so a formally empty shell has one too.", "Energies are from the Fermi level, and states are counted down to −17 eV. A shell may have gaps between its marks, so its centre is a mean and needn't be a level. Weight in a distant band can pull a mark far out, and the centre too.", "Densities of states are of both spins, and are converged to about 5%, except beside narrow peaks and in dips. Those at the Fermi level are averaged over about 0.1 eV, so beside a steep edge they take in its tail.", "The rest of the states lies in shells that aren't named, such as most elements' outer s, or in no orbital, as between the atoms. Most metals' empty p shells aren't projected on, so their neighbours' counts and shares take in part of that weight.", "The empty d shell of Ca is projected on for the shares, and not for the counts.", "The d shell of Ca is wide enough to take in part of the neighbours' states, so its weight at the Fermi level can be too high."], "values": {"filled_shells": {"Ge 4s": {"electrons_per_atom": 1.5, "centre_eV": -8.4, "lower_mark_eV": -10.9, "upper_mark_eV": -4.2}, "Ge 4p": {"electrons_per_atom": 3.4, "centre_eV": -2.46, "lower_mark_eV": -6.4, "upper_mark_eV": -0.7}}, "states_at_the_fermi_level_per_eV_per_atom": 0.33, "mean_states_per_eV_per_atom_in_ranges_from_the_fermi_level": {"−1.5 to 0 eV": 0.38, "−0.3 to 0 eV": 0.32, "0 to 0.3 eV": 0.26, "0 to 1.5 eV": 0.23}, "shares_at_the_fermi_level_percent": {"Ge 4p": 62, "Ca 3d": 28, "Ge 4s": 3, "the rest": 7}, "states_at_the_fermi_level_per_eV_per_atom_of_its_element": {"Ca 3d": 0.37, "Ge 4s": 0.021, "Ge 4p": 0.41}}, "structure": {"cell": {"a": 8.03, "b": 3.907, "c": 10.704}, "sites": [["Li", "4c", 0.0065, 0.25, 0.1112], ["Ca", "4c", 0.3681, 0.25, 0.8642], ["Ge", "4c", 0.2721, 0.25, 0.5637], ["Ge", "4c", 0.3383, 0.25, 0.1783]], "relaxed_in": "r²SCAN", "starting_structure": "a measured one from the Crystallography Open Database"}, "ground_state": {"method": "r²SCAN", "program": "our DFT code", "energy_above_hull_meV_per_atom": 0, "magnetic_order": "none"}, "notes_on_the_results": {"notes": ["Within 1.5 eV of the Fermi level the density of states, per eV and atom and averaged over about 0.1 eV, is highest (0.64) at −1.45 eV. Within 1.5 eV of the Fermi level it is lowest (0.11) at +0.75 eV."]}, "run_times": {"this_property": ["Our DFT code, r²SCAN single point with density of states, 2 runs (16 atoms, 180 k-points, 816-point k-mesh for the density of states): 37 s each on 16 vCPUs (AMD EPYC).", "Of these, the runs added for the analysis of the shells (methods run: r²SCAN) used 9.9 vCPU-minutes.", "Of these, the runs added for the analysis of the Fermi level (methods run: r²SCAN) used 9.9 vCPU-minutes.", "A calculation may also rest on runs that weren't added for it."]}}